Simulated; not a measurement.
{"formula": "Li2Cu2TeO6", "space_group": "C2/m", "property": "effective masses", "method": {"name": "r²SCAN without spin–orbit coupling or phonons, as the bare bands' conductivity masses, averaged over each edge's carriers at 300 K", "program": "The DFT code and BoltzTraP2 26.3.1", "known_error": "We have no test on magnets or on bands as narrow as its electrons' and holes', whose masses depend strongly on the functional, and whose real carriers often hop as small polarons."}, "notes": ["A carrier's mass is the harmonic mean over directions.", "The distance to the next band is the least at one k-point, among the states within 0.1 eV of the edge.", "The masses are averaged over magnetic domains.", "The moments are held in their order, which a real crystal may have lost at 300 K. Another order, even of nearly the same energy, can halve or double a heavy mass.", "Values are capped at 50 mₑ. A heavier mass is only rough, and the interpolation's noise can make it far too light.", "The remaining notes are on the crystal's structure and ground state.", "r²SCAN can choose the wrong magnetic order, or give one to a crystal that really has none."], "caution": "Some of these results are doubtful; see the notes after them.", "structure": {"cell": {"a": 5.685, "b": 8.59, "c": 5.356, "beta": 115.76}, "sites": [["Li", "4g", 0, 0.1999, 0], ["Cu", "4h", 0, 0.3366, 0.5], ["Te", "2c", 0, 0, 0.5], ["O", "4i", 0.2374, 0, 0.3202], ["O", "8j", 0.1936, 0.1662, 0.7444]], "relaxed_in": "r²SCAN", "starting_structure": "a calculated one from the Materials Project"}, "values": {"electron_mass_mₑ": 20, "electron_masses_by_direction_mₑ": {"along b": 10, "at 2° from a": 21, "at 2° from the normal to the ab plane": "over 50"}, "electron_density_of_states_mass_mₑ": 21, "effective_density_of_conduction_states_at_300_K_per_cm3": 2.5e+21, "distance_to_the_next_conduction_band_of_its_spin_eV": 0.01, "hole_mass_mₑ": 5.0, "hole_masses_by_direction_mₑ": {"at 2° from a": 2.3, "along b": 9.1, "at 2° from the normal to the ab plane": 19}, "hole_density_of_states_mass_mₑ": 8.1, "effective_density_of_valence_states_at_300_K_per_cm3": 5.8e+20, "distance_to_the_next_valence_band_of_its_spin_eV": 0.01}, "ground_state": {"method": "r²SCAN", "program": "dft", "energy_above_hull_meV_per_atom": 16, "magnetic_order": "antiferromagnetic"}, "notes_on_the_results": {"notes": ["Electrons: 10.4 mₑ along b, 21.4 at 2° from a and 110 at 2° from the normal to the ab plane, with a harmonic mean of 19.7. Their density-of-states mass, with all bands and valleys, is 21.3 mₑ. At the edge's own wavevector, the next band of its spin lies 0.11 eV higher. Among the states within 0.1 eV of the edge, that vertical distance falls to about 0.01 eV.", "The gap of these bands, 1.61 eV, is well under HSE06's, 3.92, but HSE06 can overstate the gaps of such compounds, so either may be the nearer.", "The magnetic cell is twice as large as the crystal's primitive cell. That folds the bands, so the next band can be the same one, brought from another wavevector.", "The remaining notes are on the crystal's structure and ground state.", "Without a U, the gap in r²SCAN of a compound with moments on an open d shell can be several times too narrow."]}, "run_times": {"this_property": ["r²SCAN single point with band energies, 6 runs (22 atoms, 168 k-points, spin-polarised): from 24 s (bands at 1 k-point) to 72 s (bands at 320 k-points) on 16 vCPUs (AMD EPYC), summing to 4.6 min.", "BoltzTraP2, band interpolation and Boltzmann transport (22 atoms, 12 bands, 411 irreducible k-points): 9 s on 4 vCPUs (AMD EPYC).", "Together these used 74 vCPU-minutes."]}}